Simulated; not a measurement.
{"formula": "CaMoO3", "space_group": "C2/c", "property": "effective masses", "method": {"name": "r²SCAN+U without spin–orbit coupling or phonons, as the bare bands' conductivity masses, averaged over each edge's carriers at 300 K", "program": "The DFT code and BoltzTraP2 26.3.1"}, "notes": ["A carrier's mass is the harmonic mean over directions.", "The distance to the next band is the least at one k-point, among the states within 0.1 eV of the edge.", "The masses are averaged over magnetic domains.", "The moments are held in their order, which a real crystal may have lost at 300 K. Another order, even of nearly the same energy, can halve or double a heavy mass.", "These masses can depend strongly on the U, and with the same U two codes differed by a quarter in one of our tests. Real carriers in such a crystal may hop as small polarons, which are left out.", "The remaining notes are on the crystal's structure and ground state.", "The gap in r²SCAN+U may be too narrow, but a U on Mo or W can also open a gap in a crystal that is really a metal.", "r²SCAN+U can choose the wrong magnetic order, or give one to a crystal that really has none."], "caution": "Some of these results are doubtful; see the notes after them.", "values": {"electron_mass_mₑ": 6.2, "electron_masses_by_direction_mₑ": {"along b": 5.1, "at 14° from [101]": 5.8, "at 15° from [10−1]": 8.5}, "electron_density_of_states_mass_mₑ": 5.6, "effective_density_of_conduction_states_at_300_K_per_cm3": 3.3e+20, "distance_to_the_next_conduction_band_of_its_spin_eV": 0.01, "hole_mass_mₑ": 6.2, "hole_masses_by_direction_mₑ": {"at 20° from c": 2.9, "along b": 13, "at 20° from the normal to the bc plane": 16}, "hole_density_of_states_mass_mₑ": 10, "effective_density_of_valence_states_at_300_K_per_cm3": 8e+20, "distance_to_the_next_valence_band_of_its_spin_eV": 0.07}, "structure": {"cell": {"a": 9.697, "b": 5.569, "c": 9.579, "beta": 109.68}, "sites": [["Ca", "8f", 0.1344, 0.2243, 0.6333], ["Mo", "4c", 0.25, 0.25, 0], ["Mo", "4e", 0, 0.2577, 0.25], ["O", "8f", 0.076, 0.2369, 0.0687], ["O", "8f", 0.1538, 0.4792, 0.8507], ["O", "8f", 0.1641, 0.0117, 0.3524]], "relaxed_in": "r²SCAN+U (U = 2.7 eV on Mo)", "starting_structure": "a calculated one from the Alexandria database"}, "ground_state": {"method": "r²SCAN+U", "program": "dft", "energy_above_hull_meV_per_atom": 31, "magnetic_order": "antiferromagnetic"}, "notes_on_the_results": {"notes": ["The magnetic cell is twice as large as the crystal's primitive cell. That folds the bands, so the next band can be the same one, brought from another wavevector.", "The remaining notes are on the crystal's structure and ground state.", "Started from a learned potential's guess instead, DFT relaxes the crystal into another form, with space group C2/c and 12.14 Å³ per atom, which is 4 meV per atom lower.", "The crystal lies 31 meV per atom above another structure of this formula, one from the Materials Project in space group P2_1/c.", "In its magnetic order, a distortion shifts atoms by up to 0.02 Å, which is averaged out in the structure that is given."], "on_the_method": {"known_error": "We have no test on magnets or on bands as narrow as its electrons' and holes', whose masses depend strongly on the functional and the U, and whose real carriers often hop as small polarons."}}, "run_times": {"this_property": ["r²SCAN+U single point with band energies, 6 runs (40 atoms, 96 k-points, spin-polarised): from 43 s (bands at 1 k-point) to 4.9 min (bands at 320 k-points) on 16 vCPUs (AMD EPYC), summing to 15 min.", "BoltzTraP2, band interpolation and Boltzmann transport (40 atoms, 20 bands, 364 irreducible k-points): 8 s on 4 vCPUs (Intel Xeon).", "Together these used 4.1 vCPU-hours."]}}